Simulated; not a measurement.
{"formula": "Hf3Fe4Ge4", "space_group": "Immm", "property": "plasma frequency and Fermi velocity", "method": {"name": "r²SCAN", "program": "The DFT code and BoltzTraP2 26.3.1", "known_error": "In our tests on 28 metals, its plasma frequencies missed the measured ones by 13% in the median and were mostly too high, most of all in the magnets Fe and FeSn, at 1.7 and 2.6 times the measured."}, "notes": ["BoltzTraP2 interpolated the bands from 952 irreducible k-points. The sums over the Fermi surface are at 300 K, without spin–orbit coupling. The plasma frequency is Drude's, unscreened. All electrons are taken to have one mean free path λ, which isn't calculated. Correlations that make electrons heavier are left out.", "These are the figures of the magnetic order that is given, and can change much with that order.", "The remaining notes are on the crystal's structure and ground state.", "r²SCAN puts the magnetic metals Cr, Fe and Co too low in energy beside many of their compounds, so one that has been made can seem unstable, most of all where that element is among its competing phases.", "r²SCAN can give a metal moments that are too large, or that the real one lacks, and can choose the wrong order."], "values": {"plasma_frequency_eV": 2.28, "rms_fermi_velocity_1e5_m_per_s": 2.74, "resistivity_times_mean_free_path_1e-16_ohm_m2": 27.5, "lowest_plasma_frequency_eV": 1.91, "highest_plasma_frequency_eV": 2.46, "resistivity_times_mean_free_path_along_best_axis_1e-16_ohm_m2": 24.2, "resistivity_times_mean_free_path_along_worst_axis_1e-16_ohm_m2": 37.1}, "structure": {"cell": {"a": 3.692, "b": 6.982, "c": 13.149}, "sites": [["Hf", "2a", 0, 0, 0], ["Hf", "4j", 0.5, 0, 0.3773], ["Fe", "8l", 0, 0.2949, 0.3234], ["Ge", "4h", 0, 0.1992, 0.5], ["Ge", "4i", 0, 0, 0.2172]], "relaxed_in": "r²SCAN", "starting_structure": "a calculated one from the Alexandria database"}, "ground_state": {"method": "r²SCAN", "program": "dft", "energy_above_hull_meV_per_atom": 57, "magnetic_order": "antiferromagnetic"}, "notes_on_the_results": {"notes": ["The plasma frequency is 2.46 eV along b, 2.44 along a and 1.91 along c, with a root mean square of 2.28. On their own k-mesh, these sums have 0.41 states per eV and atom at the Fermi level.", "The resistivity times λ is 24.2 × 10⁻¹⁶ Ω m² along a, 24.4 along b and 37.1 along c, with a harmonic mean of 27.5."]}, "run_times": {"this_property": ["r²SCAN single point with band energies, 6 runs (11 atoms, 540 k-points, spin-polarised): from 37 s (bands at 138 k-points) to 71 s (bands at 476 k-points) on 16 vCPUs, summing to 5.3 min.", "BoltzTraP2, band interpolation and Boltzmann transport, 3 runs (11 atoms): from 4 s (12 bands, 138 irreducible k-points) to 7 s (10 bands, 952 irreducible k-points) on 4 vCPUs (AMD EPYC), summing to 15 s.", "Together these used 87 vCPU-minutes."]}}